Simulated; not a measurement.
{"formula": "SrY2TiN4", "space_group": "Cmcm", "property": "relaxed structure and formation energy", "method": {"name": "r²SCAN", "program": "dft", "known_error": "On compounds other than oxides and halides in our tests, it missed measured formation enthalpies by 0.06 eV per atom and volumes by 1.6% on average. Its competing phases and elements may have used any of our builds. Put on one zero, their energies agreed within 0.13 meV per atom in nine of ten, but about one magnetic run in fifty ended in another state."}, "notes": ["A learned potential took the relaxation's first steps, and DFT finished it. No distortion of lower symmetry was looked for, except any that an order of spins or orbitals brings, so the crystal may be unstable against one.", "The hull is built from a list of measured and predicted phases of these elements, in the same method. Most of those were relaxed by a learned potential and then loosely by DFT, which in a few left the potential's cell as it was.", "In our tests the cohesive energies of 22 transition metals missed by 0.4 eV per atom on average, and a compound carries its elements' errors in proportion.", "A label such as N1 counts that element's sites, in the structure's order.", "Our list of phases has no other structure of this formula, so none was compared.", "The gap in r²SCAN is typically 20 to 30% too narrow, by our tests."], "structure": {"cell": {"a": 3.462, "b": 11.939, "c": 11.866}, "sites": [["Sr", "4c", 0, 0.1016, 0.25], ["Y", "8f", 0, 0.3708, 0.0381], ["Ti", "4c", 0, 0.8324, 0.25], ["N", "4a", 0, 0, 0], ["N", "4c", 0, 0.4155, 0.25], ["N", "8f", 0, 0.2576, 0.6214]], "relaxed_in": "r²SCAN", "before_relaxation": {"source": "a calculated one from the Alexandria database", "space_group": "Cmcm", "cell": {"a": 3.481, "b": 12.008, "c": 11.939}, "sites": [["Sr", "4c", 0, 0.1017, 0.25], ["Y", "8f", 0, 0.3707, 0.0383], ["Ti", "4c", 0, 0.8325, 0.25], ["N", "4a", 0, 0, 0], ["N", "4c", 0, 0.4159, 0.25], ["N", "8f", 0, 0.2579, 0.6213]]}}, "values": {"formation_energy_eV_per_atom": -1.701, "energy_above_hull_meV_per_atom": 83, "cohesive_energy_eV_per_atom": 5.94, "band_gap_eV": 1.76, "gap_is_direct": false, "least_direct_gap_eV": 2.05, "density_g_per_cm3": 5.0, "volume_Å3_per_atom": 15.33, "magnetic_order": "none", "dimensions_of_bonding": 3, "is_polar": false, "nearest_neighbours_Å": {"Ti–N": 1.87, "Y–N": 2.33, "Sr–N": 2.82}, "neighbours": {"Sr": "8 N (2 at 2.82, 4 at 2.85 and 2 at 3.20 Å) and 3 Ti (1 at 3.21 and 2 at 3.25 Å) [1 more N at 3.75 Å]", "Y": "6 N at 2.33 to 2.57 Å, 2 Ti at 3.09 Å and 5 Y (1 at 3.22, 2 at 3.46 and 2 at 3.48 Å) [YN₆ octahedron, uneven bonds, angles 75 to 103°]", "Ti": "4 N (2 at 1.87 and 2 at 2.00 Å), 4 Y at 3.09 Å, 3 Sr (1 at 3.21 and 2 at 3.25 Å) and 2 Ti at 3.46 Å [TiN₄ tetrahedron, angles 107 to 120°]", "N1": "4 Y at 2.36 Å and 2 Sr at 3.20 Å", "N2": "2 Ti at 2.00 Å (120° apart), 2 Y at 2.57 Å and 2 Sr at 2.82 Å", "N3": "1 Ti at 1.87 Å, 3 Y (1 at 2.33 and 2 at 2.51 Å) and 2 Sr at 2.85 Å"}, "shortest_distances_of_other_pairs_Å": {"Sr–Sr": 3.46, "Sr–Y": 3.85}, "lowest_mixture_of_other_formulas": [{"formula": "YN", "space_group": "Fm-3m", "share_of_atoms": 0.5, "formation_energy_eV_per_atom": -1.959, "structure_is_from": "the Materials Project"}, {"formula": "SrTiN2", "space_group": "P4/nmm", "share_of_atoms": 0.5, "formation_energy_eV_per_atom": -1.609, "structure_is_from": "the Materials Project"}], "energy_above_that_mixture_meV_per_atom": 83}, "notes_on_the_results": {"notes": ["Through its 8 N, Sr shares faces with 2 Sr, edges with 10 Y and 3 Ti, and corners with 2 Sr, 4 Y and 2 Ti. Through its 6 N, Y shares edges with 5 Sr, 5 Y and 2 Ti, and corners with 2 Sr, 3 Y (Y–N–Y 156 to 180°) and 1 Ti. Through its 4 N, Ti shares edges with 3 Sr and 4 Y, and corners with 2 Sr, 2 Y and 2 Ti (Ti–N–Ti 120°).", "The formation energy is relative to fcc Sr (ferromagnetic in r²SCAN, unlike the real metal; the moments lower that metal by about 8 meV per Sr atom), hcp Y (ferromagnetic in r²SCAN, unlike the real metal; the moments lower that metal by about 40 meV per Y atom), ω-Ti (lower in r²SCAN than its usual form) and N₂ molecules.", "No moments survive from a start with parallel spins.", "The band gap is indirect, from Γ to the zone-boundary point k = (0.5, 0.5, 0). The least direct gap lies at the zone-boundary point k = (0, 1, 0). Here k is in the reciprocal axes of the conventional cell."]}, "run_times": {"relaxation_and_ground_state": ["The learned potential PET-MAD, first guess at the structure, which DFT may not use (16 atoms): 10 s on 4 vCPUs (AMD EPYC).", "r²SCAN single point, 2 runs (16 atoms): 23 s (48 k-points, spin-polarised) and 33 s (192 k-points) on 4 vCPUs (AMD EPYC).", "r²SCAN relaxation (16 atoms, 48 k-points, 7 steps): 25 s on 4 vCPUs (AMD EPYC).", "r²SCAN single point with band energies (16 atoms, 48 k-points, bands at 70 k-points): 9 s on 16 vCPUs (AMD EPYC).", "r²SCAN single point with band energies (16 atoms, 48 k-points, bands at 13 k-points): 14 s on 4 vCPUs (AMD EPYC).", "Together these used 9.4 vCPU-minutes."]}}